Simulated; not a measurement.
{"formula": "MnSb2S4", "space_group": "C2/m", "property": "Bader charges", "method": {"name": "r²SCAN+rVV10, with Bader's analysis of the density", "program": "our DFT code", "known_error": "In our tests on over 100 crystals, our DFT code's and VASP's mean charges of an element differed by 0.01 e in the median, and by about 0.3 e at most, in perchlorates, where our DFT code's match a calculation with all the electrons."}, "notes": ["Sites are numbered by element in the order of the structure's list, and are given only where an element's atoms differ by 0.05 e or more.", "A Bader charge is not an oxidation state: in a salt it's usually smaller, and in an alloy it also counts how the atoms share the space.", "Our own script averages the atoms' charges, and gives any maximum of the density on a bond between two like atoms of a non-metal or metalloid to those atoms.", "The values leave out spin–orbit coupling.", "The remaining notes are on the crystal's structure and ground state.", "A non-collinear magnetic order, of which none was calculated, may be lower.", "Without a U, the gap in r²SCAN+rVV10 of a compound with moments on an open d shell can be several times too narrow.", "r²SCAN+rVV10 can choose the wrong magnetic order, or give one to a crystal that really has none."], "values": {"mean_charges_e": {"Mn": 1.28, "Sb": 1.28, "S": -0.96}, "charges_of_unlike_sites_e": {"S1": -0.92, "S2": -0.92, "S3": -0.98, "S4": -1.0}, "mean_basin_volumes_Å3": {"Mn": 11.4, "Sb": 22.4, "S": 27.1}}, "structure": {"cell": {"a": 12.557, "b": 3.802, "c": 15.074, "beta": 113.93}, "sites": [["Mn", "2a", 0, 0, 0], ["Mn", "2c", 0, 0, 0.5], ["Sb", "4i", 0.2313, 0, 0.3736], ["Sb", "4i", 0.3547, 0, 0.1305], ["S", "4i", 0.0069, 0, 0.1674], ["S", "4i", 0.1608, 0, 0.6724], ["S", "4i", 0.3442, 0, 0.9624], ["S", "4i", 0.3876, 0, 0.5411]], "relaxed_in": "r²SCAN+rVV10", "starting_structure": "a calculated one from the Materials Project"}, "ground_state": {"method": "r²SCAN+rVV10", "program": "our DFT code", "energy_above_hull_meV_per_atom": 2, "magnetic_order": "antiferromagnetic"}, "run_times": {"this_property": ["Our DFT code, r²SCAN+rVV10 single point with Bader charges (28 atoms, 72 k-points, spin-polarised): 41 s on 16 vCPUs (AMD EPYC)."]}}